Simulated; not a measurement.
{"film": "amorphous Ga₂O₃", "guest": "Ge", "charge": "+2", "method": "Plane-wave PAW DFT in our DFT code, at Γ, in fixed periodic cells with one added atom of the guest. Many starts were proposed by a learned potential, and r²SCAN found every structure here, with a cutoff of 330 eV, coarse grids and a held total spin. Energies are single points at those structures, with a free spin and the program's search for lower electronic states, in r²SCAN, r²SCAN+rVV10 and PBEsol at 570 eV, and in HSE06 and DD-PBE0 at 510 eV. (The cutoffs are smooth, and the program's warnings quote their upper ends, 10% higher.) Another method may prefer another site, spin or path than r²SCAN's. DD-PBE0 is PBE0 with 1/ε∞ of exact exchange, here 0.29. A full shell with a wide gap was tested for a magnetic state only in r²SCAN. There is no spin–orbit coupling, and no thermal or zero-point term. A cell's highest filled and lowest empty Kohn–Sham levels are given where they lie at the guest, shifted for its images, which can put them outside the gap.", "cells": "The film is modelled by 6 periodic cells, with no surface, which were chosen from 8 for a low energy and a wide gap. First the learned potential PET-MAD-S 1.6 quenched them from the melt at a median rate of about 50 K/ps, with springs to keep hot anions from pairing. r²SCAN, in an earlier build of our DFT code, then aged each by keeping whichever of over 100 local disturbances lowered it, and r²SCAN+rVV10 relaxed it to zero stress. This record uses 2 of them.", "check_against_measurements": "This film and charge haven't been checked. In the method's main check, which it missed, singly charged ions' barriers in SiO₂ and As₂Se₃ were about a quarter too low. Six looser comparisons were from 56% too low to 31% too high, and four disputed or doubtful measurements were missed by factors of 2 to 9.", "known_errors": "Cells' barriers scatter by a median 21% of their mean. A missed chain leaves a barrier too high, and a missed site too low. Searched twice as hard from another seed, 11 barriers under 2.8 eV moved by a mean of 7% (37% at worst). Higher ones are usually too high: 11 moved by a mean of 12% (39% at worst), mostly downwards. The RPA, at r²SCAN's structures, differed from 113 full shells' barriers by a mean of 4%, and VASP's r²SCAN from 14 barriers by 1%. In cells four times as large, 9 barriers at charge +1 moved by a mean of 1.4%, and 3 other saddles weren't found again. Real films have rarer and deeper traps, and other defects, than a few small cells do.", "film_alone": {"atoms_in_a_cell": {"Ga": 42, "O": 63}, "density_g_per_cm3": 5.33, "r²SCAN_permittivity_at_Γ_as_a_median_of_three_cells": {"static": 11.27, "optical": 3.47}, "gap_at_Γ_eV": {"r²SCAN": 2.6, "r²SCAN+rVV10": 2.55, "PBEsol": 1.95, "HSE06": 3.78, "DD-PBE0": 4.93}}, "definitions": "A cell's barrier is the highest top on the lowest chain of hops found that takes the guest from its lowest site to a site at least 10 Å away, and counts from the lowest site. The search, in r²SCAN, pulled the guest from the low sites in many directions, ran elastic bands between some of them, converged the saddles that mattered, and relaxed to both sides of each. The other methods were run only at the first site and r²SCAN's one or two highest tops, so they can miss their own highest. It's that atom's own barrier, with no field and no other defect. The charge is the whole cell's, and the barrier has no correction for its images. The film's strain energy is that of its atoms as they stand, with the guest taken away, over the untouched film. Its lasting change compares the last site with the first, each emptied and relaxed. Two of the film's atoms count as bonded up to 0.33 Å over their covalent radii's sum, unless both are Si, Ge, B or P and they share two or more N, O or C neighbours. A bond is listed as broken or made only if their distance also changes by over 0.5 Å, and a metal's contacts with metals, Si or Ge aren't listed.", "this_charge's_mean_energy_over_the_stablest_at_mid-gap_eV": {"HSE06": 1.0}, "methods_spread_percent_of_r²SCAN's": 12, "methods_agree_on_the_cells'_order": true, "by_cell": {"cell 1": {"search": "5 paths that a learned potential proposed, 192 pulls and 12 bands met 130 sites and 25 converged saddles, in 8,931 force calls, of which the last 5,054 gained little or nothing.", "r²SCAN": {"lowest_site": {"film's_bonds_changed": {"broken": {"Ga–O": 6}, "made": {"Ga–O": 3}}, "neighbours_Å": "O 1.94, O 1.95, O 2.00", "guest's_Bader_charge_e": 1.43, "cell's_moment_μB": 0, "highest_filled_level": {"over_the_film's_valence_edge_eV": 0.52, "share_on_the_guest": 0.38}, "film's_strain_energy_eV": 3.92}, "highest_top": {"distance_from_the_lowest_site_Å": 7.2, "film's_bonds_changed_since_then": {"broken": {"Ga–O": 7}, "made": {"Ga–O": 9}}, "neighbours_Å": "O 1.80, O 1.87, O 2.32, Ga 2.45", "guest's_Bader_charge_e": 1.32, "cell's_moment_μB": 0, "film's_strain_energy_eV": 4.62}, "hops": [{"top_eV": 1.35, "neighbours_at_the_top_Å": "O 1.93, O 2.05", "next_site_eV": 0.64, "neighbours_there_Å": "O 1.76, O 2.05", "guest_moves_Å": 2.4, "film's_largest_move_Å": 2.4, "lesser_sites_passed": 4}, {"top_eV": 1.68, "neighbours_at_the_top_Å": "O 1.79, O 1.90, Ga 2.98", "next_site_eV": 0.84, "neighbours_there_Å": "O 1.79, O 1.90, O 1.99, Ga 2.51", "guest_moves_Å": 3.3, "film's_largest_move_Å": 0.8, "lesser_sites_passed": 4}, {"top_eV": 1.41, "neighbours_at_the_top_Å": "O 1.81, O 1.91", "next_site_eV": 0.03, "neighbours_there_Å": "O 1.88, O 1.91, O 2.10", "guest_moves_Å": 2.5, "film's_largest_move_Å": 0.9, "lesser_sites_passed": 1}, {"top_eV": 4.03, "neighbours_at_the_top_Å": "O 1.80, O 1.87, O 2.32, Ga 2.45", "next_site_eV": 1.49, "neighbours_there_Å": "O 1.80, O 1.88, O 1.89, Ga 2.66", "guest_moves_Å": 3.7, "film's_largest_move_Å": 2.4, "lesser_sites_passed": 2}, {"top_eV": 3.06, "neighbours_at_the_top_Å": "O 1.73, O 1.76, O 1.82, O 1.89, Ga 2.70", "next_site_eV": 1.55, "neighbours_there_Å": "O 1.77, O 1.78, O 1.83, Ga 2.31", "guest_moves_Å": 0.8, "film's_largest_move_Å": 1.9, "lesser_sites_passed": 1}, {"top_eV": 3.64, "neighbours_at_the_top_Å": "O 1.74, O 1.82, O 1.82, Ga 2.27", "next_site_eV": 2.72, "neighbours_there_Å": "O 1.82, O 1.90, O 1.97, Ga 2.85, Ga 2.96", "guest_moves_Å": 2.4, "film's_largest_move_Å": 2.3, "lesser_sites_passed": 1}], "film's_bonds_changed_at_the_end": {"broken": {"Ga–O": 8}, "made": {"Ga–O": 8}}, "lasting_change_in_the_film_eV": -0.58}}}, "doubts": ["Some of these results are doubtful; see the notes after them."], "notes_on_the_results": {"doubts": ["In cell 2 the guest leaves the film damaged, so a lower way probably exists, which may be a collective one.", "In the single step over the highest top in cell 2, one of the film's atoms moves 2.5 Å, and the guest only 0.4 Å. That may be what frees the guest, or a lower chain may avoid it."]}, "run_times": ["further relaxations at one charge, in r²SCAN at the searches' cutoff, in our DFT code, 2 runs (106 atoms): 48 to 57 s each on one H100.", "a stretch of the search for hops, in r²SCAN at the searches' cutoff, in our DFT code, 4 runs (106 atoms): 375 to 1,122 s each on one H100.", "searches for saddles and their ends with a learned potential, and not DFT, 4 runs (106 atoms): 428 to 712 s each on one shared H100.", "saddles from proposed paths, in r²SCAN at the searches' cutoff, in our DFT code, 2 runs (106 atoms): 70 to 89 s each on one H100.", "bands that could complete a lower chain, in r²SCAN at the searches' cutoff, in our DFT code (106 atoms): 55 s on one H100.", "single points in r²SCAN, with the search for lower states, in our DFT code, 8 runs (105 to 106 atoms): 126 to 638 s each on 8 vCPUs (AMD EPYC 9755).", "single points in r²SCAN, then r²SCAN+rVV10, then PBEsol, with the search for lower states, in our DFT code, 5 runs (106 atoms): 82 to 92 s each on 8 vCPUs (AMD EPYC 9755).", "single points in HSE06, then DD-PBE0, with the search for lower states, in our DFT code, 5 runs (106 atoms): 17 to 25 s each on one H100.", "relaxations of the film with the guest taken out, in r²SCAN at the searches' cutoff, in our DFT code, 2 runs (105 atoms): 257 to 452 s each on 4 vCPUs (AMD EPYC 9755)."]}